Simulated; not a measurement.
{"formula": "Li3Lu(BO3)2", "space_group": "P2_1/c", "property": "refractive index and optical absorption", "method": {"name": "r²SCAN by independent particles, moved to HSE06's gap, without excitons, local fields, phonons or spin–orbit coupling", "program": "dft", "known_error": "In our tests on 54 crystals with direct gaps over 1.2 eV, it missed the refractive index measured below the gap by 3% on average, while Abbe numbers were about a quarter too high, and absorption near the edge was often only half the measured."}, "notes": ["r²SCAN puts lutetium's filled 4f level too high, so it may form the valence top here or mix into it, where a real crystal's doesn't.", "The onsets share the error of HSE06's gap. In our tests on 19 crystals other than halides to which it gave over 6 eV, HSE06 missed the measured gap, mostly an edge of absorption, by 0.65 eV on average, and was usually too narrow.", "The remaining notes are on the crystal's structure and ground state.", "The gap in r²SCAN is typically 20 to 30% too narrow, by our tests."], "caution": "Some of these results are doubtful; see the notes after them.", "structure": {"cell": {"a": 4.788, "b": 6.111, "c": 9.512, "beta": 118.99}, "sites": [["Li", "2a", 0, 0, 0], ["Li", "4e", 0.3137, 0.2488, 0.7953], ["Lu", "2c", 0, 0, 0.5], ["B", "4e", 0.3903, 0.684, 0.3772], ["O", "4e", 0.1162, 0.7255, 0.3852], ["O", "4e", 0.3181, 0.2446, 0.9954], ["O", "4e", 0.3834, 0.578, 0.247]], "relaxed_in": "r²SCAN", "starting_structure": "a guess, made by putting other elements into another crystal's structure, and relaxing or resizing it with learned potentials"}, "values": {"refractive_index_at_long_wavelengths": 1.66, "electronic_permittivity": 2.76, "refractive_index_at_589_nm": 1.68, "refractive_index_at_589_nm_by_polarisation": {"along b": 1.66, "at 28° from c": 1.67, "at 57° from a": 1.69}, "birefringence_at_long_wavelengths": 0.028, "birefringence_at_589_nm": 0.029, "abbe_number": 65, "onset_of_direct_absorption_at_1_per_μm_eV": 7.27, "onset_above_band_gap_eV": 0.68, "onset_of_direct_absorption_at_10_per_μm_eV": 7.96, "direct_absorption_at_589_nm_per_μm": 0, "efficiency_of_an_ideal_solar_cell_0.5_μm_thick_by_direct_absorption_percent": 0.0}, "ground_state": {"method": "r²SCAN", "program": "dft", "energy_above_hull_meV_per_atom": 7, "magnetic_order": "none"}, "notes_on_the_results": {"notes": ["Every transition is moved up by 1.24 eV, which makes the least direct gap 6.88 eV, as in HSE06. The band gap in HSE06 is 6.59 eV, and without phonons nothing is absorbed between the two.", "The transition across r²SCAN's least direct gap, at Γ, is forbidden or nearly so: its Kane energy 2|p|²/m is under 0.01 eV. The first transition at that point whose mean Kane energy is 1 eV or more lies 0.77 eV higher.", "Direct absorption that is under 1 per μm, but can still matter in a thick piece, begins at the least direct gap of 6.88 eV.", "Some polarisation reaches 1 per μm at 7.16 eV, and at 7.38 eV all of them do, a spread of 0.22 eV. The first polarisation lies at 49° from a and the last along b, 90° apart.", "Up to 14 eV, the mean ε₂, smoothed by 0.1 eV, has peaks of 3.8 at 9.9 eV and 3.1 at 12.9 eV.", "Spin–orbit coupling, which is left out, narrows the band gap by 0.06 eV, and may move the onsets by as much."]}, "run_times": {"this_property": ["HSE06 single point with band energies (24 atoms, 24 k-points, bands at 5 k-points): 13 s on 16 vCPUs (AMD EPYC).", "r²SCAN single point with independent-particle optics (24 atoms, 72 k-points, 36-point k-mesh for the optics, 149 bands, k·p interpolation between the k-points): 94 s on 4 vCPUs (Intel Xeon).", "r²SCAN single point with independent-particle optics (24 atoms, 72 k-points, 1 k-point for the optics, 53 empty bands): 40 s on 4 vCPUs (Intel Xeon).", "Together these used 12 vCPU-minutes."]}}